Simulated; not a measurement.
{"formula": "Zn2SeS", "space_group": "R3m", "property": "Seebeck coefficient against doping and temperature", "of": {"carriers": "holes"}, "method": {"name": "Boltzmann equation at a constant relaxation time, on HSE06's bands with spin–orbit coupling, as our own script fitted them to its levels and r²SCAN's", "program": "The DFT code and BoltzTraP2 26.3.1"}, "notes": ["BoltzTraP2 interpolated the bands from 136 k-points that symmetry leaves distinct, and misses further points near the edges by about 1 meV.", "Each mass is that of one parabolic band with as many holes and the same conductivity or Seebeck coefficient.", "The values without an axis are for grains of all orientations side by side.", "While one sign of carrier conducts, the coefficient depends on how the relaxation time changes with energy, and not on its length. The second set of values has scattering in proportion to the density of states, which in doped crystals missed measurements by more, nearly always falling short, and sometimes had the wrong sign.", "Doping only moves the Fermi level in the static crystal's bands, which is crude at 10²¹ per cm³. Phonon drag and polarons are left out, and whether the crystal can be so doped or so heated isn't calculated.", "The remaining notes are on the crystal's structure and ground state.", "The gap in r²SCAN is typically 20 to 30% too narrow, by our tests."], "caution": "Some of these results are doubtful; see the notes after them.", "structure": {"cell": {"a": 3.908, "c": 19.163}, "sites": [["Zn", "3a", 0, 0, 0], ["Zn", "3a", 0, 0, 0.4926], ["Se", "3a", 0, 0, 0.6207], ["S", "3a", 0, 0, 0.1216]], "relaxed_in": "r²SCAN", "starting_structure": "a calculated one from the Materials Project"}, "values": {"net_doping_per_cm3": [1e+18, 1e+19, 1e+20, 1e+21], "seebeck_coefficient_microvolt_per_K": {"300 K": [424, 236, 104, 42], "600 K": [559, 364, 195, 83], "900 K": [643, 446, 262, 121]}, "seebeck_coefficient_with_scattering_by_density_of_states_microvolt_per_K": {"300 K": [344, 159, 35, 20], "600 K": [457, 262, 99, 38], "900 K": [533, 336, 158, 59]}, "seebeck_coefficient_by_axis_microvolt_per_K": {"a": {"300 K": [422, 234, 103, 41], "600 K": [556, 362, 194, 81], "900 K": [640, 444, 259, 116]}, "c": {"300 K": [447, 259, 119, 45], "600 K": [580, 385, 209, 100], "900 K": [668, 471, 285, 152]}}, "conductivity_over_relaxation_time_1e18_per_ohm_m_s": {"300 K": [0.055, 0.52, 4.0, 29], "600 K": [0.041, 0.4, 3.6, 28], "900 K": [0.035, 0.35, 3.3, 28]}, "conductivity_over_relaxation_time_by_axis_1e18_per_ohm_m_s": {"a": {"300 K": [0.076, 0.72, 5.4, 39], "600 K": [0.056, 0.55, 4.9, 38], "900 K": [0.047, 0.47, 4.4, 37]}, "c": {"300 K": [0.012, 0.12, 1.1, 8.8], "600 K": [0.011, 0.11, 1.1, 9.2], "900 K": [0.01, 0.1, 1.0, 9.9]}}, "fermi_level_below_the_valence_band_top_eV": {"300 K": [-0.06, 0.0, 0.1, 0.32], "600 K": [-0.2, -0.07, 0.07, 0.3], "900 K": [-0.36, -0.18, 0.01, 0.28]}, "conductivity_mass_in_electron_masses": {"300 K": [0.52, 0.54, 0.71, 0.98], "600 K": [0.69, 0.7, 0.78, 1.0], "900 K": [0.81, 0.81, 0.86, 1.0]}, "seebeck_mass_in_electron_masses": {"300 K": [0.58, 0.6, 0.82, 1.4], "600 K": [0.83, 0.85, 0.99, 1.5], "900 K": [1.1, 1.1, 1.2, 1.5]}, "highest_power_factor_over_relaxation_time_1e10_W_per_m_K2_s": {"300 K": 6.0, "600 K": 20, "900 K": 40}, "doping_at_that_power_factor_per_cm3": {"300 K": 5e+20, "600 K": 7e+20, "900 K": 1e+21}, "seebeck_coefficient_at_that_power_factor_microvolt_per_K": {"300 K": 64, "600 K": 97, "900 K": 121}, "with_a_coefficient_of_at_least_100_microvolt_per_K": {"highest_power_factor_over_relaxation_time_1e10_W_per_m_K2_s": {"300 K": 4.4, "600 K": 20}, "doping_at_that_power_factor_per_cm3": {"300 K": 1e+20, "600 K": 7e+20}, "seebeck_coefficient_at_that_power_factor_microvolt_per_K": {"300 K": 100, "600 K": 100}}, "gap_of_these_bands_eV": 2.49}, "ground_state": {"method": "r²SCAN", "program": "dft", "energy_above_hull_meV_per_atom": 13, "magnetic_order": "none"}, "notes_on_the_results": {"notes": ["The bands are r²SCAN's, corrected by a fit to HSE06's own levels at 58 k-points. Near the edges the fit misses a point that is left out of it by about 1 meV, on average.", "The bands have a gap of 2.49 eV, against a gap of 1.93 eV in r²SCAN with spin–orbit coupling.", "Within 0.3 eV of their top, the valence bands have maxima at Γ (one valley) and at Γ (one valley, 0.16 eV lower).", "The highest power factor is sought among the dopings of 10¹⁷ to 10²¹ per cm³ that give the coefficient the carriers' own sign, and leave the Fermi level within 0.5 eV of the gap. At 900 K it is still rising at one of those limits. At 300 and 600 K its coefficient is under 100 μV/K in size, so the carriers' own conduction of heat would leave a poor thermoelectric."], "on_the_method": {"known_error": "In our only tests with gaps over 1 eV in r²SCAN, on three oxides and TiCoSb, whose gaps reach 2.2 eV, it fell short of all 14 measured coefficients, typically by a third."}}, "run_times": {"this_property": ["r²SCAN+SOC single point with band energies, 5 runs (4 atoms, 108 k-points): from 10 s (bands at 3 k-points) to 25 s (bands at 67 k-points) on 4 vCPUs (AMD EPYC), summing to 87 s.", "Gaussian-process model of a hybrid's correction to the bands, 3 runs: 1 to 2 s each on 4 vCPUs, summing to 4 s.", "HSE06+SOC single point with band energies, 2 runs (4 atoms, 64 k-points, light settings): 43 s (bands at 28 k-points) and 44 s (bands at 20 k-points) on 16 vCPUs (AMD EPYC).", "BoltzTraP2, band interpolation and Boltzmann transport (4 atoms, 8 bands, 136 irreducible k-points): 14 s on 4 vCPUs (Intel Xeon).", "BoltzTraP2, band interpolation and search for valleys (4 atoms, 8 bands, 136 irreducible k-points): 18 s on 4 vCPUs (Intel Xeon).", "Together these used 31 vCPU-minutes."]}}